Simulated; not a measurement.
{"formula": "RhAl", "space_group": "Pm-3m", "property": "Raman spectrum", "method": {"name": "harmonic modes at Γ, from force constants by perturbation theory in r²SCAN", "program": "The DFT code, with our own scripts for the modes and their symmetries", "known_error": "In our tests on 8 metals, half of 23 measured Raman lines were met within 2.1%, but three were 13 to 15% off."}, "notes": ["The k-points can move a metal's low modes far: in our tests a denser mesh raised one by half in one metal, and made a large imaginary one real in another."], "values": {"lines_allowed_by_symmetry": 0, "strongest_line_cm-1": null, "strongest_line_percent_of_area": null, "strongest_line_efficiency_1e-9_per_cm_per_sr": 0, "total_efficiency_1e-9_per_cm_per_sr": 0, "lines": [], "optical_modes_by_where_symmetry_allows_them": {"infrared": "T1u"}}, "structure": {"cell": {"a": 2.978}, "sites": [["Rh", "1a", 0, 0, 0], ["Al", "1b", 0.5, 0.5, 0.5]], "relaxed_in": "r²SCAN", "starting_structure": "a calculated one from the Materials Project"}, "ground_state": {"method": "r²SCAN", "program": "dft", "energy_above_hull_meV_per_atom": 0, "magnetic_order": "none"}, "notes_on_the_results": {"notes": ["There is no first-order Raman line. Weaker scattering by pairs of phonons isn't calculated.", "A separate calculation of its harmonic spectrum, by frozen waves, found no imaginary mode at its own wavevectors."]}, "run_times": {"this_property": ["r²SCAN DFPT Γ-point phonons with their ground state (2 atoms, 8,788 k-points): 10 s on 16 vCPUs (AMD EPYC)."]}}